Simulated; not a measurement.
{"formula": "AcAuSi", "space_group": "P6_3/mmc", "property": "band gap", "method": {"name": "HSE06, without phonons or spin–orbit coupling", "program": "dft", "known_error": "In our tests HSE06 closed several narrow gaps, of up to 0.3 eV, and an optical one of 0.75 eV. A zero can also be false where the real crystal has a lower symmetry."}, "caution": "The crystal's structure or ground state is in some doubt; see the notes after the results.", "structure": {"cell": {"a": 4.449, "c": 8.835}, "sites": [["Ac", "2a", 0, 0, 0], ["Au", "2c", "1/3", "2/3", 0.25], ["Si", "2d", "1/3", "2/3", 0.75]], "relaxed_in": "r²SCAN", "starting_structure": "a guess, made by putting other elements into another crystal's structure, and relaxing or resizing it with learned potentials"}, "values": {"band_gap_eV": 0.0, "band_gap_with_spin_orbit_eV": null}, "ground_state": {"method": "r²SCAN", "program": "dft", "energy_above_hull_meV_per_atom": 0, "band_gap_eV": 0.0, "band_gap_with_spin_orbit_eV": 0.0, "magnetic_order": "none"}, "notes_on_the_results": {"notes": ["HSE06 with spin–orbit coupling wasn't run, since so plain a metal would have no gap with it either.", "The remaining notes are on the crystal's structure and ground state.", "Learned potentials relaxed some other structures of this formula and put them higher, and DFT didn't calculate them, so one may still be lower."]}, "run_times": {"this_property": ["HSE06 single point with band energies (6 atoms, 108 k-points, bands at 3 k-points): 39 s on 16 vCPUs (Intel Xeon)."]}}